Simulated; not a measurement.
{"formula": "CuGeON", "space_group": "Pmc2_1", "property": "Pockels effect", "method": {"name": "r²SCAN perturbation theory for χ⁽²⁾, the Raman tensors, the Born charges and the vibrations at Γ, in a clamped cell at 0 K and at low optical frequency", "program": "The DFT code, with our own scripts for combining those by Veithen, Gonze and Ghosez's formula", "known_error": "In our tests on three crystals whose gaps in r²SCAN are under 1.5 eV, CdSe's r was 0.9 times the measured one, GaAs's 1.4 times, and CuCl's had the wrong sign."}, "notes": ["r is in Voigt's notation, with x, y and z along a, b and c. Symmetry gives the entries that aren't listed, and all change sign in the inverted crystal.", "Each largest value is over all polarisations of the light and directions of the field. The field's sense, which isn't given, is the one that makes r positive, and its parts' signs follow that.", "A field E changes the refractive index n by −n³rE/2.", "Copper's filled 3d levels lie too high in r²SCAN, which often makes the gap far too narrow, so the electrons' response may be several times too large.", "The remaining notes are on the crystal's structure and ground state.", "r²SCAN puts Cu's and Ag's filled d levels too high, so such a compound's gap is typically 0.6 to 1.1 eV too narrow, and can close."], "values": {"largest_r_pm_per_V": 1.21, "largest_n3r_pm_per_V": 14.0, "largest_n3r_over_the_permittivity_along_the_field_pm_per_V": 1.96, "of_the_largest_r": {"light_polarised": "along b", "field": "along c", "electrons_part_pm_per_V": 0.77, "ions_part_pm_per_V": 0.45, "clamped_permittivity_along_the_field": 7.16, "vibrations_that_give_most": [{"frequency_cm-1": 444, "part_pm_per_V": 0.62, "kinetic_energy": "55% on O and 41% on Ge"}, {"frequency_cm-1": 247, "part_pm_per_V": 0.44, "kinetic_energy": "60% on Ge, 25% on O and 11% on Cu"}, {"frequency_cm-1": 764, "part_pm_per_V": -0.26, "kinetic_energy": "89% on N"}]}, "of_the_largest_n3r": {"light_polarised": "along c", "field": "along c", "refractive_index": 2.268, "r_pm_per_V": 1.2, "electrons_part_pm_per_V": 1.24, "ions_part_pm_per_V": -0.03, "vibrations_that_give_most": [{"frequency_cm-1": 194, "part_pm_per_V": 0.17, "kinetic_energy": "58% on Cu, 15% on Ge, 15% on O and 13% on N"}, {"frequency_cm-1": 247, "part_pm_per_V": -0.16, "kinetic_energy": "60% on Ge, 25% on O and 11% on Cu"}]}, "r_pm_per_V": {"r23": 1.21, "r33": -1.2, "r42": 0.55, "r51": 0.36, "r13": 0.26}, "electrons_parts_pm_per_V": {"r23": 0.77, "r33": -1.24, "r42": 0.67, "r51": 0.33, "r13": 0.3}, "ions_parts_pm_per_V": {"r23": 0.45, "r33": 0.03, "r42": -0.12, "r51": 0.02, "r13": -0.04}, "refractive_indices_for_light_polarised": {"along a": 2.406, "along b": 2.115, "along c": 2.268}}, "structure": {"cell": {"a": 3.066, "b": 6.745, "c": 5.1}, "sites": [["Cu", "2a", 0, 0.0112, 0], ["Ge", "2b", 0.5, 0.3512, 0.3187], ["O", "2b", 0.5, 0.4207, 0.6531], ["N", "2a", 0, 0.2054, 0.2626]], "relaxed_in": "r²SCAN", "starting_structure": "a calculated one from the Open Quantum Materials Database"}, "ground_state": {"method": "r²SCAN", "program": "dft", "energy_above_hull_meV_per_atom": 102, "magnetic_order": "none"}, "notes_on_the_results": {"notes": ["The electrons' response keeps r²SCAN's own gap, which is about 1.2 eV on its k-mesh, though a mesh can miss the band edges. The cell is clamped, as above its acoustic resonances, so the part that a piezoelectric strain adds is left out.", "The ratio of n³r to the clamped permittivity along the field is largest for about the same light and field as n³r. That permittivity is 7.16."]}, "run_times": {"this_property": ["r²SCAN DFPT Raman tensors and χ⁽²⁾ with their ground state (8 atoms, 160 k-points, 385-point k-mesh for the density and further k-points of its own for the field's response): 2.1 min on 16 vCPUs (AMD EPYC).", "r²SCAN DFPT Γ-point phonons, permittivity and Born charges with their ground state (8 atoms, 144 k-points, further k-points of its own for the field's response): 44 s on 16 vCPUs (AMD EPYC).", "Together these used 45 vCPU-minutes."]}}